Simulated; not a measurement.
{"formula": "CsBr", "space_group": "Pm-3m", "property": "relaxed structure and ground state", "method": {"name": "LAK", "program": "VASP 6.6.1", "in_general": "The crystal is relaxed with density functional theory in VASP, a plane-wave PAW code, using LAK, a meta-GGA functional, with spin. DFT starts from a learned potential's guess (PET-MAD or PET-OMat) where that lies near the starting structure, and from the starting structure too where the guess goes far. A few collinear magnetic orders are tried wherever a moment survives, and the relaxation keeps the starting symmetry unless such an order lowers it. All this is at 0 K, for perfectly ordered crystals, without zero-point energy, spin–orbit coupling, a Hubbard U or long-range dispersion forces. VASP gives the energies, forces and stresses, and our own optimiser moves the atoms and the cell, with the stress corrected for the finite cutoff."}, "structure": {"cell": {"a": 4.321}, "sites": [["Cs", "1a", 0, 0, 0], ["Br", "1b", 0.5, 0.5, 0.5]], "relaxed_in": "LAK", "starting_structure": "a measured one from the Crystallography Open Database", "before_relaxation": {"space_group": "Pm-3m", "cell": {"a": 4.286}, "sites": [["Cs", "1a", 0, 0, 0], ["Br", "1b", 0.5, 0.5, 0.5]]}}, "values": {"volume_Å3_per_atom": 40.35, "density_g_per_cm3": 4.38, "formation_energy_eV_per_atom": -2.034, "band_gap_eV": 5.28, "least_direct_gap_eV": 5.28, "magnetic_order": "none"}, "measured": ["Measured at an unlisted temperature: a = 4.286 Å (Wyckoff, Crystal Structures, volume 1, 1963; COD 9008788). That cell is probably in the old kX units, and so may be 0.2% too short. The relaxed volume is 2.5% larger."], "notes_on_the_results": {"notes": ["Relaxed CsBr: space group Pm-3m, 2 atoms in the primitive cell, 40.35 Å³ per atom, 4.38 g/cm³", "Neighbours: Cs has 8 Br at 3.74 Å [CsBr₈ cube]. Br has 8 Cs at 3.74 Å.", "Formation energy: −2.034 eV per atom, from bcc Cs (space group Im-3m) and solid Br₂ (space group Cmce).", "Magnetism: no moments survive from a start with parallel spins.", "Band gap (LAK): 5.28 eV, direct, at Γ."]}, "run_times": {"this_calculation": ["The learned potential PET-MAD, first guess at the structure, which DFT may not use (2 atoms): 14 s on 4 vCPUs (Intel Xeon).", "VASP, LAK single point (2 atoms, 54 k-points, spin-polarised, light settings): 17 s on 4 vCPUs (AMD EPYC).", "The learned potential PET-OMat, finite-difference Hessian to precondition DFT's relaxation, 2 runs (2 atoms): 8 to 10 s each on 4 vCPUs (AMD EPYC).", "VASP, LAK relaxation, 2 runs (2 atoms, 3 steps): 40 s (54 k-points) and 47 s (256 k-points) on 4 vCPUs (AMD EPYC).", "VASP, LAK single point with band energies (2 atoms, 108 k-points, bands at 60 k-points): 46 s on 4 vCPUs (AMD EPYC).", "Together these used 12 vCPU-minutes."]}}